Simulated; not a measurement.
{"formula": "RbKCl6", "space_group": "P2/m", "property": "Bader charges", "method": {"name": "r²SCAN+rVV10, with Bader's analysis of the density", "program": "our DFT code", "known_error": "In our tests on over 100 crystals, our DFT code's and VASP's mean charges of an element differed by 0.01 e in the median, and by about 0.3 e at most, in perchlorates, where our DFT code's match a calculation with all the electrons."}, "notes": ["Sites are numbered by element in the order of the structure's list, and are given only where an element's atoms differ by 0.05 e or more.", "A Bader charge is not an oxidation state: in a salt it's usually smaller, and in an alloy it also counts how the atoms share the space.", "Our own script averages the atoms' charges, and gives any maximum of the density on a bond between two like atoms of a non-metal or metalloid to those atoms.", "The remaining notes are on the crystal's structure and ground state.", "DFT overbinds the Cl₃⁻ ion. In our test of the free ion, Cl⁻ and Cl₂ bind by 1.07 eV in CCSD(T), but by 1.50 in r²SCAN and 1.29 in HSE06. So a crystal that holds it can seem more stable than it is, by about that difference for each ion. In our tests on three salts of Br₃⁻ and I₃⁻, which are measured from the solid halogens, r²SCAN and HSE06 differed by under 0.1 eV, against 0.6 to 0.7 for those of F₃⁻.", "The gap of a halide in r²SCAN+rVV10 is typically 25 to 35% too narrow, by our tests."], "structure": {"cell": {"a": 4.98, "b": 5.805, "c": 7.657, "beta": 103.46}, "sites": [["Rb", "1a", 0, 0, 0], ["K", "1h", 0.5, 0.5, 0.5], ["Cl", "1c", 0, 0, 0.5], ["Cl", "1e", 0.5, 0.5, 0], ["Cl", "2m", 0.4182, 0, 0.7032], ["Cl", "2n", 0.0891, 0.5, 0.7876]], "relaxed_in": "r²SCAN+rVV10", "starting_structure": "a calculated one from the Open Quantum Materials Database"}, "values": {"mean_charges_e": {"Rb": 0.88, "K": 0.89, "Cl": -0.3}, "charges_of_unlike_sites_e": {"Cl1": -0.04, "Cl2": -0.04, "Cl3": -0.42, "Cl4": -0.42}, "mean_basin_volumes_Å3": {"Rb": 26.5, "K": 21.7, "Cl": 27.8}}, "ground_state": {"method": "r²SCAN+rVV10", "program": "our DFT code", "energy_above_hull_meV_per_atom": 32, "magnetic_order": "none"}, "notes_on_the_results": {"notes": ["The remaining notes are on the crystal's structure and ground state.", "The crystal's relaxation began in space group P-1 with 8 atoms in the primitive cell, and ended within 0.03 Å of the higher symmetry of space group P2/m."]}, "run_times": {"this_property": ["Our DFT code, r²SCAN+rVV10 single point with Bader charges (8 atoms, 192 k-points): 12 s on 16 vCPUs (Intel Xeon)."]}}